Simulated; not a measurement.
{"formula": "Mn3(PO4)2", "space_group": "P2_1/c", "property": "phonon spectrum", "method": {"name": "harmonic phonons by finite displacements in r²SCAN+U", "program": "The DFT code for the forces and phonopy 4.13 for the interpolation, with our own scripts for the force constants and sums", "known_error": "In our tests of r²SCAN on magnetic insulators, mostly with a U, the highest optical frequency at Γ, without any longitudinal shift, was typically 1% from the measured one and at worst 35% (17 crystals), and the entropy, which lacks the spins' part, up to 22% too low (4)."}, "notes": ["The force constants are from frozen waves at 8 distinct wavevectors, on a superlattice that is at least 10 Å across.", "The LO–TO splitting is from Born charges and ε∞ found by perturbation theory with PBEsol+U, on the crystal as relaxed in PBEsol+U, with a U of 3.9 eV on Mn, so the longitudinal modes and the highest frequency are less sure than the rest.", "The sums over the modes are given whether or not the crystal survives to each temperature, and leave out anharmonicity, thermal expansion and the spins' part.", "The forces are those of its calculated ferrimagnetic order at 0 K.", "An instability between the calculated wavevectors could be missed, as could a weak one to a uniform strain.", "The Debye temperature is that of a Debye spectrum with the same mean frequency, and can lie far from the usual one, which rests on the sound waves.", "The dispersion's lines are in the reciprocal axes of the conventional cell, and run from Γ up to the wave that doubles the primitive cell. A point with * is interpolated, which is least sure for the lowest branches, and can make a real mode imaginary. At ζ = 0 the longitudinal modes have their shift for that direction.", "Wavevectors q are in the reciprocal axes of the conventional cell.", "The remaining notes are on the crystal's structure and ground state.", "In our tests on oxides of divalent Mn or Ni, the gap in r²SCAN with a U was mostly too narrow, by up to 1.8 eV.", "r²SCAN+U can choose the wrong magnetic order, or give one to a crystal that really has none."], "caution": "The crystal's structure or ground state is in some doubt; see the notes after the results.", "values": {"has_imaginary_modes": false, "highest_frequency_cm-1": 1123, "optical_frequencies_at_gamma_cm-1": [56, 86, 90, 93, 96, 102, 116, 124, 130, 133, 142, 144, 157, 157, 166, 192, 195, 196, 202, 202, 210, 214, 226, 238, 240, 241, 253, 254, 259, 260, 263, 280, 290, 293, 298, 330, 332, 341, 342, 409, 421, 422, 424, 458, 468, 474, 504, 543, 545, 563, 568, 570, 572, 574, 581, 591, 599, 612, 614, 943, 946, 949, 954, 985, 997, 1000, 1006, 1008, 1008, 1012, 1033, 1033, 1048, 1050, 1121], "frequencies_at_zone_boundary_cm-1": {"q = (0, 0, 1/2)": [50, 50, 57, 57, 81, 81, 90, 90, 113, 113, 128, 128, 144, 144, 158, 158, 168, 168, 182, 182, 189, 189, 207, 207, 210, 210, 238, 238, 251, 251, 259, 259, 280, 280, 286, 286, 305, 305, 334, 334, 349, 349, 416, 416, 422, 422, 461, 461, 491, 491, 545, 545, 568, 568, 571, 571, 578, 578, 605, 605, 620, 620, 944, 944, 952, 952, 990, 990, 1005, 1005, 1008, 1008, 1030, 1030, 1042, 1042, 1123, 1123], "q = (1/2, 0, 0)": [64, 66, 74, 79, 88, 90, 92, 104, 105, 127, 127, 128, 141, 146, 148, 159, 160, 167, 176, 192, 195, 196, 202, 210, 228, 230, 233, 235, 241, 250, 259, 260, 262, 271, 286, 291, 299, 300, 322, 333, 335, 353, 403, 410, 419, 439, 456, 478, 485, 510, 546, 550, 568, 569, 570, 572, 578, 581, 587, 607, 610, 614, 947, 948, 950, 954, 992, 993, 1005, 1007, 1008, 1022, 1030, 1039, 1069, 1074, 1079, 1113], "q = (0, 1/2, 1/2)": [66, 66, 85, 85, 110, 110, 111, 111, 120, 120, 127, 127, 152, 152, 154, 154, 178, 178, 181, 181, 191, 191, 202, 202, 216, 216, 224, 224, 232, 232, 253, 253, 267, 267, 296, 296, 301, 301, 340, 340, 344, 344, 412, 412, 425, 425, 470, 470, 479, 479, 558, 558, 560, 560, 573, 573, 574, 574, 604, 604, 614, 614, 948, 948, 950, 950, 994, 994, 1008, 1008, 1010, 1010, 1015, 1015, 1075, 1075, 1106, 1106], "q = (0, 1/2, 0)": [66, 66, 80, 80, 88, 88, 120, 120, 122, 122, 129, 129, 152, 152, 160, 160, 173, 173, 183, 183, 187, 187, 207, 207, 225, 225, 232, 232, 247, 247, 257, 257, 265, 265, 278, 278, 296, 296, 334, 334, 348, 348, 411, 411, 427, 427, 469, 469, 482, 482, 556, 556, 563, 563, 571, 571, 578, 578, 596, 596, 616, 616, 948, 948, 950, 950, 992, 992, 1003, 1003, 1012, 1012, 1026, 1026, 1073, 1073, 1104, 1104], "q = (1/2, 0, 1/2)": [66, 66, 78, 78, 91, 91, 101, 101, 116, 116, 133, 133, 141, 141, 160, 160, 165, 165, 179, 179, 184, 184, 207, 207, 215, 215, 233, 233, 249, 249, 259, 259, 276, 276, 290, 290, 300, 300, 328, 328, 345, 345, 406, 406, 430, 430, 459, 459, 502, 502, 548, 548, 568, 568, 574, 574, 578, 578, 598, 598, 613, 613, 947, 947, 953, 953, 993, 993, 1004, 1004, 1018, 1018, 1035, 1035, 1068, 1068, 1099, 1099], "q = (1/2, 1/2, 1/2)": [74, 74, 100, 100, 108, 108, 116, 116, 127, 127, 129, 129, 143, 143, 158, 158, 159, 159, 182, 182, 194, 194, 198, 198, 201, 201, 232, 232, 243, 243, 261, 261, 283, 283, 284, 284, 300, 300, 322, 322, 343, 343, 417, 417, 428, 428, 477, 477, 486, 486, 549, 549, 554, 554, 574, 574, 581, 581, 601, 601, 611, 611, 950, 950, 952, 952, 984, 984, 995, 995, 1023, 1023, 1053, 1053, 1058, 1058, 1104, 1104], "q = (1/2, 1/2, 0)": [78, 78, 87, 87, 97, 97, 120, 120, 126, 126, 137, 137, 144, 144, 155, 155, 165, 165, 181, 181, 187, 187, 199, 199, 209, 209, 238, 238, 244, 244, 262, 262, 272, 272, 278, 278, 303, 303, 328, 328, 338, 338, 412, 412, 434, 434, 476, 476, 489, 489, 549, 549, 554, 554, 577, 577, 582, 582, 596, 596, 613, 613, 950, 950, 952, 952, 985, 985, 999, 999, 1015, 1015, 1048, 1048, 1064, 1064, 1104, 1104]}, "dispersion_cm-1": {"(ζ, 0, 0)": {"ζ = 0": [0, 0, 0, 59, 86, 90, 95, 96, 102, 116, 124, 130, 133, 144, 150, 157, 164, 166, 192, 195, 196, 202, 202, 210, 216, 226, 240, 241, 252, 253, 254, 259, 260, 265, 280, 290, 298, 308, 332, 341, 342, 376, 409, 422, 423, 424, 458, 468, 474, 504, 543, 545, 569, 569, 572, 574, 581, 587, 591, 599, 612, 614, 943, 946, 949, 954, 985, 998, 1000, 1006, 1008, 1008, 1033, 1033, 1047, 1050, 1111, 1121], "ζ = 1/4*": [39, 47, 68, 72, 86, 89, 99, 101, 104, 123, 124, 135, 135, 141, 148, 157, 165, 167, 172, 185, 197, 198, 205, 211, 213, 223, 231, 235, 249, 255, 257, 257, 268, 276, 280, 289, 300, 314, 334, 340, 342, 347, 410, 411, 421, 433, 457, 472, 485, 506, 545, 548, 567, 568, 570, 576, 577, 581, 590, 605, 606, 618, 944, 946, 953, 953, 988, 995, 1004, 1006, 1007, 1019, 1031, 1032, 1057, 1059, 1105, 1112], "ζ = 1/2": [64, 66, 74, 79, 88, 90, 92, 104, 105, 127, 127, 128, 141, 146, 148, 159, 160, 167, 176, 192, 195, 196, 202, 210, 228, 230, 233, 235, 241, 250, 259, 260, 262, 271, 286, 291, 299, 300, 322, 333, 335, 353, 403, 410, 419, 439, 456, 478, 485, 510, 546, 550, 568, 569, 570, 572, 578, 581, 587, 607, 610, 614, 947, 948, 950, 954, 992, 993, 1005, 1007, 1008, 1022, 1030, 1039, 1069, 1074, 1079, 1113]}, "(0, ζ, 0)": {"ζ = 0": [0, 0, 0, 56, 87, 90, 93, 96, 103, 124, 129, 130, 133, 142, 144, 157, 158, 166, 192, 196, 200, 202, 202, 210, 214, 238, 240, 241, 246, 254, 257, 259, 263, 280, 290, 291, 293, 322, 330, 333, 341, 342, 409, 421, 422, 424, 458, 468, 474, 504, 545, 559, 563, 569, 570, 572, 574, 581, 591, 599, 612, 619, 943, 946, 949, 954, 997, 1000, 1004, 1008, 1008, 1012, 1027, 1033, 1048, 1050, 1100, 1121], "ζ = 1/4*": [35, 43, 70, 83, 87, 95, 97, 107, 109, 110, 135, 137, 140, 149, 150, 155, 163, 168, 187, 188, 190, 202, 203, 210, 222, 234, 235, 237, 242, 253, 257, 264, 265, 270, 277, 289, 298, 306, 331, 335, 344, 347, 409, 417, 425, 426, 463, 469, 473, 497, 546, 561, 563, 566, 570, 572, 575, 581, 592, 599, 613, 618, 945, 947, 949, 953, 994, 995, 1001, 1008, 1011, 1011, 1025, 1032, 1052, 1069, 1101, 1114], "ζ = 1/2": [66, 66, 80, 80, 88, 88, 120, 120, 122, 122, 129, 129, 152, 152, 160, 160, 173, 173, 183, 183, 187, 187, 207, 207, 225, 225, 232, 232, 247, 247, 257, 257, 265, 265, 278, 278, 296, 296, 334, 334, 348, 348, 411, 411, 427, 427, 469, 469, 482, 482, 556, 556, 563, 563, 571, 571, 578, 578, 596, 596, 616, 616, 948, 948, 950, 950, 992, 992, 1003, 1003, 1012, 1012, 1026, 1026, 1073, 1073, 1104, 1104]}, "(0, 0, ζ)": {"ζ = 0": [0, 0, 0, 67, 86, 90, 95, 96, 102, 116, 124, 130, 133, 144, 154, 157, 159, 166, 192, 195, 200, 202, 202, 210, 217, 226, 240, 241, 242, 253, 254, 259, 260, 280, 282, 290, 298, 298, 332, 341, 342, 360, 409, 422, 422, 424, 458, 468, 474, 506, 543, 545, 567, 569, 571, 572, 574, 581, 599, 612, 614, 619, 943, 946, 949, 954, 985, 1000, 1000, 1006, 1008, 1008, 1022, 1033, 1033, 1050, 1120, 1121], "ζ = 1/4*": [27, 29, 50, 63, 78, 85, 87, 103, 104, 118, 125, 131, 134, 144, 157, 159, 160, 169, 185, 189, 196, 196, 204, 207, 213, 220, 238, 239, 247, 248, 255, 260, 276, 279, 285, 287, 301, 301, 333, 339, 343, 357, 412, 420, 422, 423, 459, 465, 481, 501, 544, 545, 567, 568, 571, 572, 575, 580, 601, 608, 618, 620, 943, 945, 950, 953, 987, 995, 1003, 1006, 1007, 1009, 1024, 1033, 1036, 1048, 1121, 1122], "ζ = 1/2": [50, 50, 57, 57, 81, 81, 90, 90, 113, 113, 128, 128, 144, 144, 158, 158, 168, 168, 182, 182, 189, 189, 207, 207, 210, 210, 238, 238, 251, 251, 259, 259, 280, 280, 286, 286, 305, 305, 334, 334, 349, 349, 416, 416, 422, 422, 461, 461, 491, 491, 545, 545, 568, 568, 571, 571, 578, 578, 605, 605, 620, 620, 944, 944, 952, 952, 990, 990, 1005, 1005, 1008, 1008, 1030, 1030, 1042, 1042, 1123, 1123]}}, "density_of_states": {"bin_width_cm-1": 100, "percent_of_modes": [8, 21, 19, 7, 10, 12, 4, 0, 0, 8, 10, 2]}, "mean_frequency_cm-1": 449, "mean_frequency_by_element_cm-1": {"Mn": 182, "P": 639, "O": 501}, "debye_temperature_of_the_mean_frequency_K": 861, "widest_gap_cm-1": 320, "branch_groups": [{"branches": 42, "range_cm-1": [0, 377], "kinetic_energy_percent": {"O": 48, "Mn": 42}}, {"branches": 4, "range_cm-1": [403, 440], "kinetic_energy_percent": {"O": 95}}, {"branches": 4, "range_cm-1": [455, 510], "kinetic_energy_percent": {"O": 95}}, {"branches": 12, "range_cm-1": [543, 623], "kinetic_energy_percent": {"O": 77, "P": 21}}, {"branches": 4, "range_cm-1": [943, 955], "kinetic_energy_percent": {"O": 98}}, {"branches": 12, "range_cm-1": [984, 1123], "kinetic_energy_percent": {"O": 58, "P": 42}}], "zero_point_energy_meV_per_atom": 83.5, "vibrational_free_energy_meV_per_atom": {"50 K": 83, "100 K": 82, "200 K": 73, "298 K": 57, "600 K": -23, "1000 K": -183}, "vibrational_entropy_J_per_K_mol_atoms": {"50 K": 1.3, "100 K": 4.8, "200 K": 12.2, "298 K": 18.3, "600 K": 32.1, "1000 K": 43.8}, "isochoric_heat_capacity_J_per_K_mol_atoms": {"50 K": 2.9, "100 K": 7.6, "200 K": 13.6, "298 K": 17.1, "600 K": 21.9, "1000 K": 23.7}, "isochoric_specific_heat_at_298_K_J_per_g_K": 0.627, "mean_on_site_force_constant_N_per_m": {"Mn": 139, "P": 995, "O": 329}, "rms_displacement_along_one_axis_at_298_K_Å": {"Mn": 0.096, "P": 0.074, "O": 0.099}, "rms_displacement_along_one_axis_at_0_K_Å": {"Mn": 0.047, "P": 0.041, "O": 0.059}, "rms_displacement_by_axis_at_298_K_Å": {"Mn": {"a": 0.098, "b": 0.102, "c": 0.09}, "P": {"a": 0.073, "b": 0.072, "c": 0.079}, "O": {"a": 0.101, "b": 0.099, "c": 0.099}}}, "measured": ["Measured on Mn3(PO4)2 (phase not stated): standard entropy 300 J/(mol K) (298 K)."], "structure": {"cell": {"a": 5.254, "b": 6.685, "c": 9.979, "beta": 116.33}, "sites": [["Mn", "2a", 0, 0, 0], ["Mn", "4e", 0.2848, 0.1574, 0.3732], ["P", "4e", 0.3438, 0.6665, 0.3067], ["O", "4e", 0.1319, 0.7089, 0.1434], ["O", "4e", 0.2371, 0.0151, 0.8626], ["O", "4e", 0.3573, 0.1281, 0.1829], ["O", "4e", 0.3679, 0.6562, 0.9108]], "relaxed_in": "r²SCAN+U (U = 1.7 eV on Mn)", "starting_structure": "a measured one from the Crystallography Open Database"}, "ground_state": {"method": "r²SCAN+U", "program": "dft", "energy_above_hull_meV_per_atom": 0, "magnetic_order": "ferrimagnetic", "kind_of_order_is_decided_in_this_method": false}, "notes_on_the_results": {"notes": ["The optical frequencies at Γ are without the shift of the longitudinal modes, which takes none above the highest.", "The zone's boundary is listed only where a wave doubles the cell. The softest mode there has 50% of its kinetic energy on Mn, 35% on O and 15% on P, and moves the atoms mostly along b.", "The remaining notes are on the crystal's structure and ground state.", "The magnetic order is undecided, since the lowest states are too close to rank with confidence.", "The gap depends on the order: in r²SCAN+U and on the same k-points, another state, with opposed spins and no net moment, has a gap that is 0.24 eV wider."]}, "run_times": {"this_property": ["r²SCAN+U single point, 186 runs (spin-polarised): from 14 s (26 atoms, 32 k-points) to 63 s (52 atoms, 16 k-points) on 16 vCPUs (AMD EPYC), summing to 2.1 h.", "PBEsol+U single point (26 atoms, 36 k-points, spin-polarised): 15 s on 4 vCPUs (AMD EPYC).", "PBEsol+U single point (26 atoms, 126 k-points, spin-polarised): 12 s on 16 vCPUs (AMD EPYC).", "PBEsol+U relaxation (26 atoms, 36 k-points, spin-polarised, 6 steps): 12 s on 16 vCPUs (AMD EPYC).", "PBEsol+U single point with band energies, 2 runs (26 atoms, 126 k-points, spin-polarised): 19 s (bands at 21 k-points) and 34 s (bands at 92 k-points) on 16 vCPUs.", "PBEsol+U DFPT permittivity and Born charges with their ground state (26 atoms, 36 k-points, 144-point k-mesh for the field's response in a reduced basis, spin-polarised): 5.8 min on 16 vCPUs (AMD EPYC).", "phonopy, phonon spectrum and thermal properties from given force constants (26 atoms): 7 s on 4 vCPUs (AMD EPYC).", "phonopy, phonon density of states from given force constants (26 atoms): 3 s on 4 vCPUs (AMD EPYC).", "phonopy, phonon dispersion from given force constants (26 atoms): 2 s on 4 vCPUs (AMD EPYC).", "Together these used 36 vCPU-hours."]}}